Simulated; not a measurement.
{"formula": "Pd8Ge2As", "space_group": "Immm", "property": "electric field gradients and quadrupole couplings", "method": {"name": "r²SCAN", "program": "dft", "known_error": "In our tests on 74 crystals, 83 quadrupole couplings of various elements lay typically 10% from the measured ones, and within 25% four times in five, though small ones can be far off."}, "notes": ["The gradients are for atoms at rest. Vzz is the tensor's principal value of largest size. A coupling is the size of eQVzz/h, for the isotope's tabulated quadrupole moment Q (Stone, IAEA, INDC(NDS)-0833, 2021). A site's number counts its element's sites in the structure's order."], "caution": "Some of these results are doubtful; see the notes after them.", "structure": {"cell": {"a": 4.025, "b": 7.219, "c": 11.53}, "sites": [["Pd", "4g", 0, 0.3165, 0], ["Pd", "4i", 0, 0, 0.1323], ["Pd", "8l", 0, 0.222, 0.3351], ["Ge", "4j", 0.5, 0, 0.3134], ["As", "2b", 0, 0.5, 0.5]], "relaxed_in": "r²SCAN", "starting_structure": "a calculated one from the Alexandria database"}, "values": {"sites": {"Pd1": {"Vzz_1e21_V_per_m2": null}, "Pd2": {"Vzz_1e21_V_per_m2": null}, "Pd3": {"Vzz_1e21_V_per_m2": null}, "Ge": {"Vzz_1e21_V_per_m2": -2.05, "asymmetry": 0.73, "isotope": "73Ge", "quadrupole_coupling_size_MHz": 9.7, "highest_NQR_line_MHz": 1.54}, "As": {"Vzz_1e21_V_per_m2": 5.79, "asymmetry": 0.9, "Vzz_axis": "along b", "isotope": "75As", "quadrupole_coupling_size_MHz": 43.5, "highest_NQR_line_MHz": 24.5}}}, "ground_state": {"method": "r²SCAN", "program": "dft", "energy_above_hull_meV_per_atom": 69, "magnetic_order": "none"}, "notes_on_the_results": {"notes": ["In 10²¹ V/m², Vzz comes out as +1.29 (asymmetry 0.42) at Pd1, −6.72 (asymmetry 0.94) at Pd2 and +3.89 (asymmetry 0.30) at Pd3. That isn't given as a value, since it's what is left of large parts that cancel, on which our codes have disagreed.", "At As, a coarser mesh of k-points changes the gradient by 6%.", "By Löwdin's projections, As's p orbital along the axis of Vzz holds 1.13 electrons, and the two across it 1.12 each on average. These counts move charge from anions to cations, so they compare only between sites with like neighbours, and to about 0.03 electron. In our tests an imbalance of under 0.2 electron followed the gradient poorly.", "At Ge, a coarser mesh of k-points may change the gradient by up to a quarter, or by 0.04 × 10²¹ V/m² where it is small.", "Where the asymmetry is near 1, Vzz's sign and axis say little.", "The remaining notes are on the crystal's structure and ground state.", "Another structure of this formula, one from Alexandria in space group C2/m, lies 63 meV per atom below the crystal."]}, "run_times": {"this_property": ["r²SCAN single point with electric field gradients (11 atoms, 1,152 k-points): 18 s on 16 vCPUs (Intel Xeon).", "r²SCAN single point with electric field gradients (11 atoms, 540 k-points): 36 s on 4 vCPUs (Intel Xeon).", "r²SCAN single point (11 atoms, 540 k-points): 58 s on 4 vCPUs (Intel Xeon).", "Together these used 11 vCPU-minutes."]}}